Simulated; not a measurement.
{"formula": "ScMnCu4In2", "space_group": "P4/mmm", "property": "optical response and colour of a metal", "method": {"name": "r²SCAN", "program": "dft", "known_error": "In our tests on 21 metals, its reflectance near 633 nm missed the measured one by 4 percentage points in the median, but by 19 to 28 in copper, TiN and AuAl₂, and in an earlier test by 38 in VN."}, "notes": ["The spectrum is that of independent particles, without local fields or spin–orbit coupling. The free electrons' damping isn't calculated, but taken as 0.1 eV. The transitions between bands are smeared by 0.1 eV, and their lifetimes, which would smooth peaks and dips, are left out.", "A reflectance is a flat surface's at normal incidence, and the colour is that of its mirror reflection in daylight. They and ε are means over polarisations. The film is free-standing and has that mean ε, and the sunlight is AM1.5G. The sphere is far smaller than the wavelength, and a value for a range is a mean over photon energy. The dip is the lowest clear local minimum from 390 to 750 nm, and its place is only rough.", "r²SCAN puts the filled d bands of Cu too high, so any transitions from them begin too low, in a true metal by some tenths of an eV. These are the figures of the magnetic order that is given, and can change much with that order. The plasma energy and colour can be far off if the moments are false.", "The lowest plasmon is taken as the first energy at which ε₁ rises through zero with an ε₂ under 2, or under 5 if that zero is sharp. The strongest peak of energy loss can lie far higher. Over 8 eV ε₁ often grazes zero, so the plasmon can be many eV wide, and another zero could have counted. Its energy hasn't been tested against measurement.", "The remaining notes are on the crystal's structure and ground state.", "r²SCAN can give a metal moments that are too large, or that the real one lacks, and can choose the wrong order."], "structure": {"cell": {"a": 4.452, "c": 6.247}, "sites": [["Sc", "1a", 0, 0, 0], ["Mn", "1d", 0.5, 0.5, 0.5], ["Cu", "4i", 0, 0.5, 0.2616], ["In", "1b", 0, 0, 0.5], ["In", "1c", 0.5, 0.5, 0]], "relaxed_in": "r²SCAN", "starting_structure": "a calculated one from the Open Quantum Materials Database"}, "values": {"unscreened_plasma_energy_of_free_electrons_eV": 4.84, "least_unscreened_plasma_energy_over_polarisations_eV": 4.49, "polarisation_of_plasmon_and_onset": "across c", "lowest_plasmon_eV": 13.02, "interband_onset_eV": null, "reflectance_percent": {"450 nm": 39, "550 nm": 48, "633 nm": 56, "650 nm": 58}, "permittivity_at_633_nm": {"ε1": -5.1, "ε2": 14}, "dip_in_reflectance": {"wavelength_nm": 440, "reflectance_percent": 39}, "interband_ε2": {"0.5 eV": 31, "0.75 eV": 26, "1 eV": 25, "1.25 eV": 30, "1.5 eV": 31, "2 eV": 13, "3 eV": 13, "5 eV": 7.8}, "plasmonic_quality_−ε1/ε2_at_633_nm": 0.37, "colour_CIELAB": {"L*": 75, "a*": 4, "b*": 9, "C*": 10}, "sunlight_absorbed_by_an_opaque_piece_percent": 43, "daylight_through_a_10_nm_film_percent": 35, "width_of_hyperbolic_range_eV": 0.0, "absorption_of_a_small_sphere_in_water_um2_per_um3": {"400 to 700 nm": 18, "700 to 1350 nm": 5.1}, "mean_interband_ε2_from_800_to_2500_nm": 28}, "ground_state": {"method": "r²SCAN", "program": "dft", "energy_above_hull_meV_per_atom": 70, "magnetic_order": "ferromagnetic"}, "notes_on_the_results": {"notes": ["The free electrons' plasma energy is 4.84 eV (5.0 across c and 4.5 along c). The plasmon is given for light polarised across c, where the crystal conducts best. That polarisation's ε₁ first rises through zero at 1.14 eV, but with an ε₂ of 23 that is too damped to count as a plasmon. The lowest zero that is sharp, or has little loss, is the plasmon at 13.02 eV.", "Up to 8 eV, the mean ε₂ of the transitions between bands has local peaks of 34 at 1.4 eV and 17 at 3.6 eV. For light polarised across c, the ε₂ of the transitions between bands is already over 1 at 0.3 eV, the lowest energy that is looked at, so no onset is given. A clear window, in which it stays under 1 just above the plasmon, is looked for only where the plasmon lies under 5 eV.", "At 633 nm, by axis, ε is −2.8 + 13i across c and −9.7 + 14i along c. Depending on the polarisation, it reflects 52% across c and 65% along c, a contrast of 13 points.", "Between 0.5 and 5 eV, a small sphere of it in water absorbs with its most prominent peak at 2.52 eV, where its cross-section for each volume is 21 μm² per μm³ and ε is −1.4 + 11i for the polarisation that absorbs most. By 5 eV that cross-section has risen further, to 68. The sphere's plasmon needs ε₁ near −3.5 and a small ε₂.", "From 2.16 eV to 2.68 eV, ε₁ is negative for one polarisation and positive for another, and that is the widest of several such stretches. But to count as hyperbolic it has to be larger in size than ε₂ in both, and no such range is 0.05 eV wide. Within that stretch it comes nearest at 2.44 eV, where ε is 1.9 + 11i across c and −1.8 + 11i along c."]}, "run_times": {"this_property": ["r²SCAN single point with independent-particle optics (8 atoms, 784 k-points, 196-point k-mesh for the optics, 117 bands, k·p interpolation between the k-points, spin-polarised): 94 s on 4 vCPUs (AMD EPYC)."]}}